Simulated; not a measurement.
{"formula": "Mg14NbSb", "space_group": "P-6m2", "property": "relaxed structure and formation energy", "method": {"name": "r²SCAN", "program": "dft", "known_error": "On alloys and other crystals with few anions or none in our tests, it missed measured formation enthalpies by 0.05 eV per atom and volumes by 1.5% on average. Its competing phases and elements may have used any of our builds. Put on one zero, their energies agreed within 0.13 meV per atom in nine of ten, but about one magnetic run in fifty ended in another state."}, "notes": ["A learned potential took the relaxation's first steps, and DFT finished it. No distortion of lower symmetry was looked for, except any that an order of spins or orbitals brings, so the crystal may be unstable against one.", "The values with spin–orbit coupling rest on a further run, with no atom moved and the spins started along c. All the others leave it out.", "The hull is built from a list of measured and predicted phases of these elements, in the same method. Most of those were relaxed by a learned potential and then loosely by DFT, which in a few left the potential's cell as it was.", "In our tests the cohesive energies of 22 transition metals missed by 0.4 eV per atom on average, and a compound carries its elements' errors in proportion.", "The states at the Fermi level are averaged over about 0.1 eV.", "A label such as Mg1 counts that element's sites, in the structure's order.", "The formation energy is relative to hcp Mg, bcc Nb and rhombohedral Sb.", "The relaxed crystal is itself among the listed phases, one from the Materials Project.", "r²SCAN can give a metal moments that are too large, or that the real one lacks, and can choose the wrong order."], "caution": "Some of these results are doubtful; see the notes after them.", "structure": {"cell": {"a": 6.313, "c": 10.162}, "sites": [["Mg", "2g", 0, 0, 0.2474], ["Mg", "3j", 0.8319, 0.1681, 0], ["Mg", "3k", 0.8341, 0.1659, 0.5], ["Mg", "6n", 0.4959, 0.5041, 0.2453], ["Nb", "1c", "1/3", "2/3", 0], ["Sb", "1d", "1/3", "2/3", 0.5]], "relaxed_in": "r²SCAN", "before_relaxation": {"source": "a calculated one from the Alexandria database", "space_group": "P-6m2", "cell": {"a": 6.35, "c": 10.148}, "sites": [["Mg", "2g", 0, 0, 0.2492], ["Mg", "3j", 0.8326, 0.1674, 0], ["Mg", "3k", 0.8335, 0.1665, 0.5], ["Mg", "6n", 0.4954, 0.5046, 0.244], ["Nb", "1c", "1/3", "2/3", 0], ["Sb", "1d", "1/3", "2/3", 0.5]]}}, "values": {"formation_energy_eV_per_atom": 0.022, "energy_above_hull_meV_per_atom": 106, "cohesive_energy_eV_per_atom": 2.04, "band_gap_eV": 0.0, "states_at_fermi_level_per_eV_per_atom": 0.5, "unenhanced_sommerfeld_coefficient_mJ_per_K2_per_mol_of_atoms": 1.17, "density_g_per_cm3": 2.63, "volume_Å3_per_atom": 21.92, "magnetic_order": "antiferromagnetic", "kind_of_order_is_decided_in_this_method": true, "net_moment_μB_per_formula_unit": 0.0, "formation_energy_with_spin_orbit_eV_per_atom": 0.022, "band_gap_with_spin_orbit_eV": 0.0, "states_at_fermi_level_with_spin_orbit_per_eV_per_atom": 0.5, "dimensions_of_bonding": 3, "is_polar": false, "nearest_neighbours_Å": {"Mg–Nb": 3.06, "Mg–Mg": 3.08, "Mg–Sb": 3.14}, "neighbours": {"Mg1": "12 Mg (3 at 3.11, 3 at 3.14 and 6 at 3.16 Å) [anticuboctahedron]", "Mg2": "10 Mg at 3.10 to 3.18 Å and 2 Nb at 3.16 Å [anticuboctahedron]", "Mg3": "10 Mg (4 at 3.14, 2 at 3.17 and 4 at 3.18 Å) and 2 Sb at 3.16 Å [anticuboctahedron]", "Mg4": "1 Nb at 3.06 Å, 10 Mg at 3.08 to 3.23 Å and 1 Sb at 3.14 Å [anticuboctahedron]", "Nb": "12 Mg (6 at 3.06 and 6 at 3.16 Å) [anticuboctahedron]", "Sb": "12 Mg (6 at 3.14 and 6 at 3.16 Å) [anticuboctahedron]"}, "lowest_mixture_of_other_formulas": [{"formula": "Mg", "share_of_atoms": 0.812}, {"formula": "Mg3Sb2", "space_group": "Ia-3", "share_of_atoms": 0.104, "formation_energy_eV_per_atom": -0.517, "structure_is_from": "the Materials Project"}, {"formula": "Nb3Sb", "space_group": "Pm-3n", "share_of_atoms": 0.083, "formation_energy_eV_per_atom": -0.364, "structure_is_from": "the Materials Project"}], "energy_above_that_mixture_meV_per_atom": 106}, "notes_on_the_results": {"notes": ["The Mg₃Sb₂ in the mixture lies 21 meV per atom below its usual form, which is in space group P-3m1 (COD 1539534).", "Learned potentials relaxed some other structures of this formula and put them higher, and DFT didn't calculate them, so one may still be lower. The nearest is in space group Amm2, and is estimated to lie about 10 meV per atom higher.", "A non-collinear magnetic order, of which none was calculated, is likely to be lower.", "In its magnetic order, a distortion strains the crystal by up to 0.2% and shifts atoms by up to 0.02 Å, which is averaged out in the structure that is given."]}, "run_times": {"relaxation_and_ground_state": ["The learned potential PET-MAD, first guess at the structure, which DFT may not use (16 atoms): 12 s on 4 vCPUs (AMD EPYC).", "r²SCAN single point, 4 runs (16 atoms): from 19 s (48 k-points, spin-polarised) to 60 s (144 k-points, spin-polarised, light settings) on 4 vCPUs (Intel Xeon), summing to 2.2 min.", "r²SCAN single point, 7 runs (spin-polarised): from 31 s (32 atoms, 72 k-points, light settings) to 4.1 min (32 atoms, 324 k-points) on 16 vCPUs (Intel Xeon), summing to 10 min.", "r²SCAN relaxation, 5 runs (spin-polarised): from 28 s (16 atoms, 144 k-points, 4 steps) to 64 s (32 atoms, 72 k-points, 5 steps) on 16 vCPUs (Intel Xeon), summing to 3.3 min.", "r²SCAN single point with band energies (32 atoms, 324 k-points, bands at 73 k-points, spin-polarised): 4.8 min on 16 vCPUs (Intel Xeon).", "r²SCAN single point with density of states (32 atoms, 45 k-points, 360-point k-mesh for the density of states, spin-polarised): 2.0 min on 16 vCPUs (Intel Xeon).", "r²SCAN+SOC single point with density of states (32 atoms, 45 k-points, 360-point k-mesh for the density of states): 4.7 min on 16 vCPUs (Intel Xeon).", "Together these used 6.8 vCPU-hours."]}}